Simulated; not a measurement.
{"formula": "Mg3Se2S", "space_group": "Immm", "property": "refractive index and optical absorption", "method": {"name": "r²SCAN by independent particles, moved to HSE06's gap, without excitons, local fields, phonons or spin–orbit coupling", "program": "dft", "known_error": "In our tests on 54 crystals with direct gaps over 1.2 eV, it missed the refractive index measured below the gap by 3% on average, while Abbe numbers were about a quarter too high, and absorption near the edge was often only half the measured."}, "notes": ["The onsets share the error of HSE06's gap. In our tests on 150 semiconductors to which it gave 1 to 4 eV, HSE06 missed the measured gap by 0.3 eV on average, and was up to about 1 eV too narrow in ionic ones.", "Coordinates of k are in the reciprocal axes of the conventional cell.", "The remaining notes are on the crystal's structure and ground state.", "The gap in r²SCAN is typically 20 to 30% too narrow, by our tests."], "caution": "Some of these results are doubtful; see the notes after them.", "structure": {"cell": {"a": 3.803, "b": 5.39, "c": 11.43}, "sites": [["Mg", "2a", 0, 0, 0], ["Mg", "4i", 0, 0, 0.3417], ["Se", "4j", 0.5, 0, 0.1672], ["S", "2d", 0.5, 0, 0.5]], "relaxed_in": "r²SCAN", "starting_structure": "a calculated one from the Alexandria database"}, "values": {"refractive_index_at_long_wavelengths": 2.36, "electronic_permittivity": 5.56, "refractive_index_at_589_nm": 2.46, "birefringence_at_long_wavelengths": 0.001, "birefringence_at_589_nm": 0.002, "abbe_number": 19, "onset_of_direct_absorption_at_1_per_μm_eV": 3.97, "onset_above_band_gap_eV": 1.08, "onset_of_direct_absorption_at_10_per_μm_eV": 4.78, "direct_absorption_at_589_nm_per_μm": 0, "efficiency_of_an_ideal_solar_cell_0.5_μm_thick_by_direct_absorption_percent": 0.2}, "ground_state": {"method": "r²SCAN", "program": "dft", "energy_above_hull_meV_per_atom": 18, "magnetic_order": "none"}, "notes_on_the_results": {"notes": ["Every transition is moved up by 0.20 eV, which makes the least direct gap 2.90 eV, as in HSE06. That is also its band gap, to within 0.02 eV.", "The transition across r²SCAN's least direct gap, at the zone-boundary point k = (0, 0, 1), is forbidden or nearly so: its Kane energy 2|p|²/m is under 0.01 eV. The first transition at that point whose mean Kane energy is 1 eV or more lies 1.86 eV higher.", "Direct absorption that is under 1 per μm, but can still matter in a thick piece, begins at the least direct gap of 2.90 eV.", "Some polarisation reaches 1 per μm at 3.87 eV, and at 4.02 eV all of them do, a spread of 0.15 eV. By axis, it is first reached at 3.87 eV along a, 4.01 eV along b and 4.02 eV along c.", "Up to 10 eV, the mean ε₂, smoothed, has peaks of 17 at 6.4 eV and 11 at 7.8 eV.", "Sunlight (AM1.5G) offers 2.5 mA/cm² above the band gap of 2.89 eV, of which a film 500 nm thick on a mirror, with no reflection at its front, absorbs 0.1. With only the radiative loss of a perfect absorber with that gap, a film's efficiency would be 0.2%.", "Spin–orbit coupling, which is left out, narrows the band gap by 0.08 eV, and may move the onsets by as much."]}, "run_times": {"this_property": ["HSE06 single point with band energies (6 atoms, 72 k-points, bands at 1 k-point): 9 s on 16 vCPUs (AMD EPYC).", "r²SCAN single point with independent-particle optics, 2 runs (6 atoms, 144 k-points): 6 s (1 k-point for the optics, 12 empty bands) and 42 s (24 empty bands) on 4 vCPUs (AMD EPYC).", "Together these used 5.6 vCPU-minutes."]}}